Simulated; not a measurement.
{"formula": "ZnInGaO4", "space_group": "R3m", "property": "point defect", "of": {"defect": "Yb on In's site"}, "method": {"name": "r²SCAN supercell at one k-point, searched from several starting structures in PBEsol, corrected for its size, and set against HSE06's band edges", "program": "VASP 6.6.1, with our DFT code for the band edges and the permittivity, and pydefect 0.10.1 for the correction", "known_error": "Levels of a 4f shell weren't checked against measurement, but in r²SCAN Eu's lay 1.1 and 2.9 eV nearer the valence band, in two crystals, than an empirical model of spectra puts them; formation energies were 0.5 eV off for Schottky and Frenkel pairs, nearly all in halides, and a like calculation of neutral oxygen vacancies was 0.8 eV off."}, "notes": ["Charges from +1 to −1 were calculated, in a supercell of 63 atoms whose images lie 9.9 Å apart. There, at one mean-value k-point, away from Γ, VASP relaxed twelve defect structures with PBEsol, and then, with r²SCAN, the best at each charge that the defect held. A relaxation stops, often at its first step in the second functional, once it is predicted to gain under 4 meV more in the first or 8 meV in the second, and that gain is counted. One that runs out of steps may have up to 50 meV left. The size correction (after Kumagai and Oba) uses a static permittivity of 9.4 to 13.0 by axis.", "Only the nearest neighbours are listed, so longer bonds may be left out.", "The remaining notes are on the crystal's structure and ground state.", "The gap of an oxide of Zn, Cd, In or tetravalent Sn in r²SCAN is often half the real one."], "caution": "Some of these results are doubtful; see the notes after them.", "structure": {"cell": {"a": 3.311, "c": 25.764}, "sites": [["Zn", "3a", 0, 0, 0], ["In", "3a", 0, 0, 0.2157], ["Ga", "3a", 0, 0, 0.4316], ["O", "3a", 0, 0, 0.0977], ["O", "3a", 0, 0, 0.3553], ["O", "3a", 0, 0, 0.5074], ["O", "3a", 0, 0, 0.9235]], "relaxed_in": "r²SCAN", "starting_structure": "a calculated one from the Materials Project"}, "values": {"stable_charges": null, "transition_levels": null, "formation_energy_with_fermi_level_at_valence_band_top_eV": null, "formation_energy_with_fermi_level_in_mid_gap_eV": null}, "ground_state": {"method": "r²SCAN", "program": "our DFT code", "energy_above_hull_meV_per_atom": 22, "magnetic_order": "none"}, "notes_on_the_results": {"notes": ["The band edges are HSE06's, by our DFT code, 3.0 eV apart. Aligned by the mean electrostatic potential, HSE06's valence-band top lies 0.96 eV below r²SCAN's, and its conduction-band bottom 0.29 eV above r²SCAN's, whose gap is 1.76 eV with the supercell's settings. Unless it is said below, a deep level stays put while those edges move, so its depth changes by that edge's shift.", "The defect's levels aren't settled, since at a charge of +1 and 0 a run didn't finish or didn't settle.", "The study goes on without counting those runs of the defect, so none of the numbers below is settled. That leaves no calculated state at a charge of +1, though one there may be stable. It may lie far lower, so any formation energy below may be far too high, and any charge beyond those that were calculated is a guess. The states that are counted give no level in the gap.", "At a charge of 0, with one unpaired electron and 90% of the atoms' spin on one Yb, it has 6 O at 2.23 to 2.27 Å, where In had 6 O at 2.19 Å.", "Formation energy, not settled: 0.26 eV with the Fermi level in mid-gap (0.26 eV at the valence-band top and 0.26 eV at the conduction-band bottom), under the conditions of growth that favour the defect most, with chemical potentials, counted from the elements at 0 K, of −4.05 eV for Yb and 0.00 eV for In, in equilibrium with solid In₂O₃ from the Materials Project, solid ZnO from the Materials Project and solid Yb₃Ga₅O₁₂ from the Materials Project. These energies put the crystal 22 meV per atom above its competing phases of other formulas, which is within the functional's error, so it is taken as level with them, which narrows the chemical potentials' range or fixes them.", "At a charge of +1 and 0 at least one starting structure didn't settle, or rearranged the whole cell, and is left out. Where Yb has a partly filled d or f shell, its levels are less sure, since r²SCAN misplaces such a shell. Spin–orbit coupling is left out, though it is strong in the f shell of Yb."]}, "run_times": {"this_property": ["Our DFT code, r²SCAN single point (7 atoms, 121 k-points): 4 s on 4 vCPUs (AMD EPYC).", "Our DFT code, HSE06 single point with band energies (7 atoms, 121 k-points, bands at 3 k-points): 31 s on 16 vCPUs (AMD EPYC).", "Our DFT code, r²SCAN single point with band energies (7 atoms, 432 k-points, bands at 4 k-points): 5 s on 4 vCPUs (AMD EPYC).", "Our DFT code, r²SCAN DFPT Γ-point phonons, permittivity and Born charges with their ground state (7 atoms, 256 k-points, 256-point k-mesh for the density and further k-points of its own for the field's response): 15 s on 16 vCPUs (AMD EPYC).", "pydefect, finite-size charge corrections, 6 runs: 2 to 3 s each on 4 vCPUs (AMD EPYC), summing to 13 s.", "Its runs, timed or not, include those on the perfect crystal, and any on an element, but not those behind its hull of competing phases."]}}